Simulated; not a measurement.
{"formula": "Hf4AlC2O", "space_group": "P-6m2", "property": "plasma frequency and Fermi velocity", "method": {"name": "r²SCAN", "program": "The DFT code and BoltzTraP2 26.3.1", "known_error": "In our tests on 28 metals, its plasma frequencies missed the measured ones by 13% in the median and were mostly too high, most of all in the magnets Fe and FeSn, at 1.7 and 2.6 times the measured."}, "notes": ["BoltzTraP2 interpolated the bands from 176 irreducible k-points. The sums over the Fermi surface are at 300 K, without spin–orbit coupling. The plasma frequency is Drude's, unscreened. All electrons are taken to have one mean free path λ, which isn't calculated. Correlations that make electrons heavier are left out."], "values": {"plasma_frequency_eV": 2.99, "rms_fermi_velocity_1e5_m_per_s": 4.13, "resistivity_times_mean_free_path_1e-16_ohm_m2": 24.3, "lowest_plasma_frequency_eV": 2.09, "highest_plasma_frequency_eV": 3.35, "resistivity_times_mean_free_path_along_best_axis_1e-16_ohm_m2": 19.6, "resistivity_times_mean_free_path_along_worst_axis_1e-16_ohm_m2": 47.2}, "structure": {"cell": {"a": 3.23, "c": 12.705}, "sites": [["Hf", "2g", 0, 0, 0.3792], ["Hf", "2h", "1/3", "2/3", 0.1828], ["Al", "1a", 0, 0, 0], ["C", "2i", "2/3", "1/3", 0.2855], ["O", "1d", "1/3", "2/3", 0.5]], "relaxed_in": "r²SCAN", "starting_structure": "a calculated one from the Open Quantum Materials Database"}, "ground_state": {"method": "r²SCAN", "program": "dft", "energy_above_hull_meV_per_atom": 80, "magnetic_order": "none"}, "notes_on_the_results": {"notes": ["The plasma frequency is 3.35 eV in the ab plane and 2.09 along c, with a root mean square of 2.99. On their own k-mesh, these sums have 0.29 states per eV and atom at the Fermi level.", "The resistivity times λ is 19.6 × 10⁻¹⁶ Ω m² in the ab plane and 47.2 along c, with a harmonic mean of 24.3."]}, "run_times": {"this_property": ["r²SCAN single point with band energies, 2 runs (8 atoms, 432 k-points): 11 s (bands at 72 k-points) and 19 s (bands at 176 k-points) on 4 vCPUs (AMD EPYC).", "r²SCAN single point with band energies (8 atoms, 432 k-points, bands at 320 k-points): 16 s on 16 vCPUs (AMD EPYC).", "BoltzTraP2, band interpolation and Boltzmann transport, 2 runs (8 atoms, 3 bands): 3 s (72 irreducible k-points) and 4 s (176 irreducible k-points) on 4 vCPUs (AMD EPYC).", "Together these used 6.7 vCPU-minutes."]}}